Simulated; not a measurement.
{"formula": "LaMgGa3", "space_group": "I-4m2", "property": "orbital make-up of the electronic states", "method": {"name": "r²SCAN, with Löwdin's projections of the states", "program": "our DFT code", "known_error": "In our tests on 61 crystals, our DFT code and VASP agreed within 0.05 eV on a centre and 1 point on a share nine times in ten, but another choice of orbitals often changes a share by 10 to 60% of itself, and typically moves a centre by 0.1 eV, or by 0.3 for an early metal's d and 0.7 for a metal's p."}, "notes": ["Our DFT code projects the states on free atoms' orbitals, made orthogonal by Löwdin's method, and our own script averages over energy, so counts and shares are approximate.", "A shell's centre is the mean energy of the middle 80% of its filled states, over all its element's atoms, and its marks are the means around their 10% and 90% points. Its count includes its share of the bonds, so a formally empty shell has one too.", "Energies are from the Fermi level, and states are counted down to −12 eV, or −17 for La 5d, Ga 4s and Ga 4p. A shell may have gaps between its marks, so its centre is a mean and needn't be a level. Weight in a distant band can pull a mark far out, and the centre too.", "Densities of states are of both spins, and are converged to about 5%, except beside narrow peaks and in dips. Those at the Fermi level are averaged over about 0.1 eV, so beside a steep edge they take in its tail.", "The rest of the states lies in shells that aren't named, such as most elements' outer s, or in no orbital, as between the atoms. Most metals' empty p shells aren't projected on, so their neighbours' counts and shares take in part of that weight.", "The d shell of La is wide enough to take in part of the neighbours' states, so its weight in the filled states and at the Fermi level can be too high.", "The f shell of La is empty in the free atom, so its count is mixed in from other states, and its weight in the filled states and at the Fermi level depends much on the projection."], "values": {"filled_shells": {"La 5d": {"electrons_per_atom": 2.2, "centre_eV": -2.34, "lower_mark_eV": -7.1, "upper_mark_eV": -0.4}, "La 4f": {"electrons_per_atom": 0.2, "centre_eV": -1.55, "lower_mark_eV": -4.7, "upper_mark_eV": -0.1}, "Ga 4s": {"electrons_per_atom": 1.1, "centre_eV": -7.0, "lower_mark_eV": -9.3, "upper_mark_eV": -3.1}, "Ga 4p": {"electrons_per_atom": 2.4, "centre_eV": -3.1, "lower_mark_eV": -7.3, "upper_mark_eV": -1.0}}, "states_at_the_fermi_level_per_eV_per_atom": 0.46, "mean_states_per_eV_per_atom_in_ranges_from_the_fermi_level": {"−1.5 to 0 eV": 0.32, "−0.3 to 0 eV": 0.32, "0 to 0.3 eV": 0.54, "0 to 1.5 eV": 0.57}, "shares_at_the_fermi_level_percent": {"La 5d": 38, "Ga 4p": 33, "Ga 4s": 15, "La 4f": 7, "the rest": 7}, "states_at_the_fermi_level_per_eV_per_atom_of_its_element": {"La 5d": 0.88, "La 4f": 0.16, "Ga 4s": 0.11, "Ga 4p": 0.25}}, "structure": {"cell": {"a": 4.347, "c": 11.214}, "sites": [["La", "2a", 0, 0, 0], ["Mg", "2c", 0, 0.5, 0.25], ["Ga", "2d", 0, 0.5, 0.75], ["Ga", "4e", 0, 0, 0.3892]], "relaxed_in": "r²SCAN", "starting_structure": "a calculated one from the Alexandria database"}, "ground_state": {"method": "r²SCAN", "program": "our DFT code", "energy_above_hull_meV_per_atom": 5, "magnetic_order": "none"}, "notes_on_the_results": {"notes": ["Within 1.5 eV of the Fermi level the density of states, per eV and atom and averaged over about 0.1 eV, is highest (1.37) at the upper end of that range. Within 1.5 eV of the Fermi level it is lowest (0.19) at −0.50 eV."]}, "run_times": {"this_property": ["Our DFT code, r²SCAN single point with density of states (5 atoms, 9×9×9 k-mesh, 16×16×16 k-mesh for the density of states): 60 s on 4 vCPUs (AMD EPYC)."]}}